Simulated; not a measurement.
{"formula": "AlSb", "space_group": "P6_3mc", "property": "Raman spectrum", "method": {"name": "harmonic modes at Γ, from force constants by displacements in r²SCAN+rVV10, and Born charges and Raman tensors by perturbation theory in r²SCAN, with Placzek's formula for a powder's areas at 532 nm and 300 K, off resonance", "program": "The DFT code, with our own scripts for the modes, their symmetries and their areas", "known_error": "In our tests on 40 insulators, half of 110 measured Raman lines were met within 1.4%, and nine in ten within 7%; the line of largest area was the one that is measured strongest in 8 of 10 crystals (whose spectra we took from memory), and no efficiency was set against a measured one."}, "notes": ["Strongest means of largest area. Widths aren't calculated, and a narrow line may stand taller.", "Only a few kinds of bond are examined in naming a mode's motion, so it may also stretch others.", "The values leave out spin–orbit coupling.", "The remaining notes are on the crystal's structure and ground state.", "The gap in r²SCAN+rVV10 is typically 20 to 30% too narrow, by our tests.", "With spin–orbit coupling a gap in r²SCAN+rVV10 is usually too narrow, so it needn't be nearer the real one than the gap without."], "caution": "Some of these results are doubtful; see the notes after them.", "values": {"lines_allowed_by_symmetry": 4, "strongest_line_cm-1": 316, "strongest_line_percent_of_area": 44, "strongest_line_efficiency_1e-9_per_cm_per_sr": 420, "total_efficiency_1e-9_per_cm_per_sr": 960, "lines": [{"frequency_cm-1": 49, "symmetry": "E2", "area_percent_of_strongest": null, "kinetic_energy_and_motion": "Sb 83%, Al 17%"}, {"frequency_cm-1": 306, "symmetry": "E2", "area_percent_of_strongest": 90, "kinetic_energy_and_motion": "Al 83%, Sb 17%; stretches Al–Sb"}, {"frequency_cm-1": 316, "symmetry": "A1", "area_percent_of_strongest": 100, "kinetic_energy_and_motion": "Al 82%, Sb 18%; stretches Al–Sb"}, {"frequency_cm-1": 316, "symmetry": "E1", "area_percent_of_strongest": 38, "kinetic_energy_and_motion": "Al 82%, Sb 18%; stretches Al–Sb"}], "optical_modes_by_where_symmetry_allows_them": {"Raman": "2E2", "Raman and infrared": "A1 + E1", "neither Raman nor infrared": "2B1"}, "mean_electronic_permittivity": 10.0}, "measured": ["Measured on AlSb (F-43m): electronic permittivity 10.24 (300 K)."], "structure": {"cell": {"a": 4.339, "c": 7.156}, "sites": [["Al", "2b", "1/3", "2/3", 0], ["Sb", "2b", "1/3", "2/3", 0.3736]], "relaxed_in": "r²SCAN+rVV10", "starting_structure": "a calculated one from the Materials Project"}, "ground_state": {"method": "r²SCAN+rVV10", "program": "dft", "energy_above_hull_meV_per_atom": 7, "magnetic_order": "none"}, "notes_on_the_results": {"notes": ["Its lines under 50 cm⁻¹ aren't counted among the strongest, in the shares or in the efficiencies. They lie close to the laser's own line, and their areas go nearly as the inverse square of an unsure frequency. As calculated, and in percent of the strongest line above 50 cm⁻¹, the area is under 1 at 49 cm⁻¹.", "The line at 306 cm⁻¹ is 90% as strong as the strongest, so a small error could make them change places.", "A spectrum might not resolve the strongest and the line at 316.0 cm⁻¹. As one line, they would have an efficiency of 580 × 10⁻⁹ per cm and steradian, but only vibrations that symmetry makes equal count as one line here.", "In the vibration at 316 cm⁻¹, with the largest move of an atom taken as 0.1 Å, the first-order changes of length include −0.04 to +0.12 Å for Al–Sb (2.66 to 2.67 Å long).", "With a least direct gap of only 1.41 eV in r²SCAN+rVV10, the Raman strengths are rough, and in our test a gap of 1.2 eV gave ZnO the wrong strongest line. They grow fast as a gap narrows, so any error in the gap shows in them, and a laser of 2.33 eV that is near the real gap, or above it, gives other strengths, by resonance.", "Polar modes are given at their transverse frequencies, with only the Raman area that is scattered within about 15 cm⁻¹ of those. Their longitudinal and oblique waves scatter at other frequencies, up to 337 cm⁻¹, and are left out of the lines, the total and the shares.", "A separate calculation of its harmonic spectrum, by frozen waves, found no imaginary mode at its own wavevectors.", "The remaining notes are on the crystal's structure and ground state.", "The crystal lies 7 meV per atom above another structure of this formula, a measured one (COD 9008832) in space group F-43m."]}, "run_times": {"this_property": ["r²SCAN+rVV10 finite-difference Γ-point phonons with their ground state (4 atoms, 245 k-points): 13 s on 16 vCPUs (AMD EPYC).", "r²SCAN DFPT permittivity and Born charges with their ground state (4 atoms, 245 k-points, 600-point k-mesh for the density and further k-points of its own for the field's response): 35 s on 4 vCPUs (AMD EPYC).", "r²SCAN DFPT Raman tensors and χ⁽²⁾ with their ground state (4 atoms, 144 k-points, 1,764-point k-mesh for the density and further k-points of its own for the field's response): 1.9 min on 16 vCPUs (AMD EPYC).", "Together these used 37 vCPU-minutes."]}}